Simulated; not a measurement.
{"formula": "Ba3B2N4", "space_group": "P2_12_12_1", "property": "Seebeck coefficient against doping and temperature", "of": {"carriers": "holes"}, "method": {"name": "Boltzmann equation at a constant relaxation time, on HSE06's bands with spin–orbit coupling, as our own script fitted them to its levels and r²SCAN's", "program": "The DFT code and BoltzTraP2 26.3.1", "known_error": "In our only tests with gaps over 1 eV in r²SCAN, on three oxides and TiCoSb, whose gaps reach 2.2 eV, it fell short of all 14 measured coefficients, typically by a third. Our checks add no k-points between the lines that a note describes, so a value can occasionally be off by several times what they show, above all where many bands cross near an edge, as in a supercell."}, "notes": ["Each mass is that of one parabolic band with as many holes and the same conductivity or Seebeck coefficient.", "The values without an axis are for grains of all orientations side by side.", "While one sign of carrier conducts, the coefficient depends on how the relaxation time changes with energy, and not on its length. The second set of values has scattering in proportion to the density of states, which in doped crystals missed measurements by more, nearly always falling short, and sometimes had the wrong sign.", "Doping only moves the Fermi level in the static crystal's bands, which is crude at 10²¹ per cm³. Phonon drag and polarons are left out, and whether the crystal can be so doped or so heated isn't calculated.", "The remaining notes are on the crystal's structure and ground state.", "The gap in r²SCAN is typically 20 to 30% too narrow, by our tests."], "caution": "Some of these results are doubtful; see the notes after them.", "values": {"net_doping_per_cm3": [1e+18, 1e+19, 1e+20, 1e+21], "seebeck_coefficient_microvolt_per_K": {"300 K": [750, 551, 353, 158], "600 K": [794, 595, 396, 195], "900 K": [818, 620, 421, 221]}, "seebeck_coefficient_with_scattering_by_density_of_states_microvolt_per_K": {"300 K": [715, 517, 322, 149], "600 K": [782, 584, 386, 188], "900 K": [807, 609, 410, 210]}, "seebeck_coefficient_by_axis_microvolt_per_K": {"a": {"300 K": [764, 566, 369, 176], "600 K": [804, 605, 406, 204], "900 K": [823, 624, 426, 224]}, "b": {"300 K": [737, 538, 340, 140], "600 K": [779, 580, 382, 181], "900 K": [807, 609, 410, 211]}, "c": {"300 K": [null, null, null, null], "600 K": [null, null, null, null], "900 K": [null, null, null, null]}}, "conductivity_over_relaxation_time_1e18_per_ohm_m_s": {"300 K": [0.0041, 0.041, 0.41, 3.8], "600 K": [0.0031, 0.031, 0.31, 2.9], "900 K": [0.0024, 0.024, 0.24, 2.3]}, "conductivity_over_relaxation_time_by_axis_1e18_per_ohm_m_s": {"a": {"300 K": [0.0053, 0.053, 0.53, 5.2], "600 K": [0.0045, 0.045, 0.45, 4.3], "900 K": [0.0036, 0.036, 0.36, 3.4]}, "b": {"300 K": [0.0058, 0.058, 0.57, 5.1], "600 K": [0.0039, 0.039, 0.39, 3.5], "900 K": [0.0028, 0.028, 0.28, 2.6]}, "c": {"300 K": [null, null, null, null], "600 K": [null, null, null, null], "900 K": [null, null, null, null]}}, "fermi_level_below_the_valence_band_top_eV": {"300 K": [-0.17, -0.11, -0.04, 0.03], "600 K": [-0.38, -0.26, -0.14, -0.01], "900 K": [-0.62, -0.44, -0.26, -0.07]}, "conductivity_mass_in_electron_masses": {"300 K": [6.9, 6.9, 6.9, 7.5], "600 K": [9.0, 9.0, 9.1, 9.7], "900 K": [12, 12, 12, 13]}, "seebeck_mass_in_electron_masses": {"300 K": [7.3, 7.3, 7.2, 6.6], "600 K": [5.1, 5.1, 5.1, 4.6], "900 K": [4.1, 4.1, 4.1, 3.8]}, "highest_power_factor_over_relaxation_time_1e10_W_per_m_K2_s": {"300 K": 9.6, "600 K": 11, "900 K": 11}, "doping_at_that_power_factor_per_cm3": {"300 K": 8e+20, "600 K": 1e+21, "900 K": 1e+21}, "seebeck_coefficient_at_that_power_factor_microvolt_per_K": {"300 K": 178, "600 K": 195, "900 K": 221}, "gap_of_these_bands_eV": 3.56}, "structure": {"cell": {"a": 4.261, "b": 11.063, "c": 14.795}, "sites": [["Ba", "4a", 0.0982, 0.1878, 0.386], ["Ba", "4a", 0.1488, 0.4628, 0.8296], ["Ba", "4a", 0.2263, 0.345, 0.093], ["B", "4a", 0.0952, 0.0002, 0.0209], ["B", "4a", 0.234, 0.1421, 0.7614], ["N", "4a", 0.0678, 0.3995, 0.4954], ["N", "4a", 0.0912, 0.2466, 0.7422], ["N", "4a", 0.148, 0.9662, 0.2839], ["N", "4a", 0.2142, 0.1112, 0.0367]], "relaxed_in": "r²SCAN", "starting_structure": "a measured one from the Crystallography Open Database"}, "ground_state": {"method": "r²SCAN", "program": "dft", "energy_above_hull_meV_per_atom": 0, "magnetic_order": "none"}, "notes_on_the_results": {"notes": ["The holes are so heavy that they may hop rather than move in bands, which the calculation assumes.", "The bands are r²SCAN's, corrected by a fit to HSE06's own levels at 34 k-points. Near the edges the fit misses a point that is left out of it by about 2 meV, on average.", "The bands have a gap of 3.56 eV, against a gap of 2.87 eV in r²SCAN with spin–orbit coupling.", "The sums count the calculated bands' states within 1.2 eV of the band edges, with BoltzTraP2's limit on the Fermi function's argument (fd._FD_XMAX) set to 60. For the second set, our script finds the mean squared velocity at each energy in bins of 0.005 meV, on up to eight randomly shifted k-meshes.", "BoltzTraP2 interpolated the bands from 333 k-points that symmetry leaves distinct, and misses further points near the edges by about 2 meV. The crystal's lattice planes lie up to 14.8 Å apart, so each k-point near a band edge was put on a line of 16 across the zone, at right angles to those planes. As a check, the sums were repeated with lines of half as many, and with a Fourier series that is smoother from one line to the next, each time with other random shifts. That changes the given tables of Seebeck coefficients and conductivities by 3% or less, with a coefficient's size taken as at least 86 μV/K and at most 500. Any that it changes by over 5%, or doesn't give, is null, as is an axis's coefficient wherever its conductivity is. So is any mass or power factor that rests on one, or itself changes by over 10%, or whose best doping isn't settled.", "The highest power factor is sought among the dopings of 10¹⁷ to 10²¹ per cm³ that give the coefficient the carriers' own sign, and leave the Fermi level within 0.5 eV of the gap. At 600 and 900 K it is still rising at one of those limits."]}, "run_times": {"this_property": ["r²SCAN+SOC single point with band energies, 5 runs (36 atoms, 12 k-points): from 29 s (bands at 4 k-points) to 2.2 min (bands at 45 k-points) on 16 vCPUs (AMD EPYC), summing to 7.8 min.", "Gaussian-process model of a hybrid's correction to the bands, 3 runs: 1 to 3 s each on 4 vCPUs (Intel Xeon), summing to 6 s.", "HSE06+SOC single point with band energies, 4 runs (36 atoms, 6 k-points, light settings): from 3.1 min (bands at 6 k-points) to 4.7 min (bands at 9 k-points) on 32 vCPUs (AMD EPYC), summing to 14 min.", "r²SCAN+SOC single point with band energies, 4 runs (36 atoms, 12 k-points): from 5.3 min (bands at 63 k-points) to 15 min (bands at 64 k-points) on 16 vCPUs (Intel Xeon), summing to 33 min.", "BoltzTraP2, band interpolation and Boltzmann transport, 3 runs (36 atoms, 52 bands): from 25 s (181 irreducible k-points) to 33 s (333 irreducible k-points) on 4 vCPUs (AMD EPYC), summing to 90 s.", "Together these used 19 vCPU-hours."]}}